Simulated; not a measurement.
{"formula": "CuBSeS", "space_group": "I2_12_12_1", "property": "spin–orbit splittings at the band edges", "method": {"name": "r²SCAN with spin–orbit coupling", "program": "dft", "known_error": "In our tests on 11 semiconductors with no atom heavier than tellurium, r²SCAN's split-off energies were typically 5% under the measured ones (in Carrier and Wei, arXiv:cond-mat/0403409), while its gaps are usually too narrow, and its spin splittings have had only one test against measurement (Sakano et al., arXiv:1205.3005)."}, "notes": ["The bands, and so the gap, were made self-consistent with spin–orbit coupling, with no atom moved.", "Coordinates of k are in the reciprocal axes of the conventional cell.", "The remaining notes are on the crystal's structure and ground state.", "r²SCAN puts Cu's and Ag's filled d levels too high, so such a compound's gap is typically 0.6 to 1.1 eV too narrow, and can close."], "structure": {"cell": {"a": 5.032, "b": 5.237, "c": 9.355}, "sites": [["Cu", "4c", 0, 0.25, 0.1079], ["B", "4c", 0, 0.25, 0.6181], ["Se", "4a", 0.2905, 0, 0.25], ["S", "4b", 0.25, 0.5593, 0]], "relaxed_in": "r²SCAN", "starting_structure": "a calculated one from the Open Quantum Materials Database"}, "values": {"r²SCAN_gap_without_the_coupling_eV": 1.84, "r²SCAN_gap_with_the_coupling_eV": 1.81, "valence_top_at": "near k = (0, 0.03, 0)", "conduction_bottom_at": "near k = (0.24, 0, 1)", "valence_spin_splitting_meV": 31, "valence_spin_splitting_coefficient_α_eV_Å": 0.44, "conduction_spin_splitting_meV": 8}, "ground_state": {"method": "r²SCAN", "program": "dft", "energy_above_hull_meV_per_atom": 37, "magnetic_order": "none"}, "notes_on_the_results": {"notes": ["Without the coupling, neither edge is a threefold level that lies clear of the other bands, so no split-off energy is given.", "Spins at the valence edge: the band's two branches lie 31 meV apart. The edge lies 0.040 Å⁻¹ from Γ, where time reversal makes them meet, and 9.7 meV higher than the band there. Near Γ they part by 2αk, with a linear coefficient α of 0.44 eV Å along [0 1 0], 0.19 along [1 0 0], and next to nothing at right angles to both. The spins turn the opposite way to k as k goes round the point, in Dresselhaus's pattern. Their component along any one axis makes up at most 86% of their squared length, with each direction of k weighted by its splitting squared. By the same measure, Rashba's pattern makes up 0%.", "Spins at the conduction edge: the band's two branches lie 8.4 meV apart. The edge is a valley away from the k-points at which time reversal makes them meet, so it has no linear coefficient."]}, "run_times": {"this_property": ["r²SCAN+SOC single point with band energies (8 atoms, 75 k-points, with a search for the band edges over many further k-points): 13 s on 16 vCPUs (AMD EPYC)."]}}